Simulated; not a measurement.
{"fragment": "MoOCl3", "formula": "MoOCl3", "face": "Mo(111)", "about": "Part of a network of reactions for the thermal atomic layer deposition of Mo on itself. The slab was cut from the crystal at rev-vdW-DF2's lattice (a = 3.149 Å), and is 9.7 Å thick, with its lowest 50% of atoms held. In rev-vdW-DF2 its surface energy is 8% above that of the lowest face that was tried, (110). In rev-vdW-DF2's tests of this slab with Cl, CO and an adatom, a finer k-mesh than the energies' moved an energy of adsorption by up to 0.03 eV (1.5%), a wider cell (where the site was the same) by 0.010 eV (0.6%), and more held layers by 0.06 eV (3.7%), where the percentages are of those energies' mean size.", "method": "Plane-wave PAW DFT. rev-vdW-DF2 made the structures and vibrations, from starts that learned potentials proposed, and r²SCAN+rVV10, optB88-vdW and RPBE are single points on those structures. optB88-vdW is close kin to rev-vdW-DF2, so their agreement shows little, and RPBE has no dispersion, so it binds large fragments too weakly. A star marks what is adsorbed. Each fragment is alone in its cell on a clean face, where a film that grows is crowded and rough. Energies are electronic, with no zero-point energy unless they say so. The slab is Mo84, with its lowest 42 atoms held, in a cell of 1.20 nm² by 25 Å, with a dipole correction. Its k-mesh is 2×2 shifted for structures and 3×3 shifted for energies, which are extrapolated from a Gaussian smearing of 0.2 eV. Each energy had a search for lower electronic states. rev-vdW-DF2's also tested for a magnet, and the other methods have spin only where it found one. Free molecules and solids were relaxed in rev-vdW-DF2 too, in cells and meshes of their own, and each method has one cutoff for them and the slab. Atoms count as bonded within 1.22 times the sum of their covalent radii plus 0.1 Å, and hollows of different stacking aren't told apart. Wavenumbers are with the slab held still, so by the reduced mass the stretch of a bond to one of its atoms is too low, by up to about half where that atom is much the lighter.", "search": "The learned potential PET-MAD relaxed 112 starts, which were made by bringing the free molecule down onto the face, and as that could put its centre on the slab, 72 more that were docked. It then tried 96 changes to the lowest. Another learned potential relaxed 144 more starts. DFT relaxed 3 of the proposed structures.", "known_errors": ["Against 9 binding energies of H, O and small molecules on Ru, Rh and Ir, derived from measurements, the mean absolute error was 0.33 eV (29% of the mean size) in rev-vdW-DF2, 0.49 (43%) in r²SCAN+rVV10, 0.33 (29%) in optB88-vdW and 0.29 (25%) in RPBE. In rev-vdW-DF2, all of them were too strong. RPBE's error is mostly that of NH₃ and two alkanes, which it binds too weakly or not at all. In rev-vdW-DF2, 7 differences between them of over 0.2 eV (0.61 on average) were 25% off, and 100% had the right sign. So rev-vdW-DF2 missed our pass mark (0.2 eV and 25%, with differences under 50% off and 85% right in sign). Trends between faces are barely tested. No measured case had a halogen, a precursor or a large ligand, or was on Mo or a compound.", "In all 26 whole reactions that were checked against tabulated enthalpies (of metal halides, carbonyls and RuO₄), all four methods put the way from the gaseous precursor to the film too far uphill, by a mean 1.6 to 1.9 eV a molecule (47% to 57% of the mean size). Their spread doesn't show this error, and how it's shared among the steps is unknown.", "A random 75 early fragments were searched again, about three times as hard and from another seed. In rev-vdW-DF2 that found a state over 0.1 eV lower (3% of a mean formation energy) in 6 of them, by at most 0.8 eV. The larger ones among them had had about 50 to 65 starts on PET-MAD, where later ones have 112."], "first_starts_that_became_something_else_on_PET-MAD": {"MoOCl2* + Cl*": 55, "MoOCl* + 2 Cl*": 41, "MoO* + 3 Cl*": 8}, "run_times": ["a search for a fragment's poses with the learned potential PET-MAD (89 atoms): 1,454 s on 16 vCPUs (Intel Xeon).", "relaxations with a learned potential, and not DFT (89 atoms): 39 s on one shared H100.", "rev-vdW-DF2 relaxation of a slab, 4 runs (84 to 89 atoms): 71 to 365 s each on 16 vCPUs (AMD EPYC, Intel Xeon).", "rev-vdW-DF2 single point on a slab, with a search for lower electronic states, 2 runs (84 atoms): 55 to 929 s each on 16 vCPUs (AMD EPYC, Intel Xeon).", "r²SCAN+rVV10 single point on a slab, with a search for lower electronic states (84 atoms): 183 s on 16 vCPUs (AMD EPYC).", "optB88-vdW single point on a slab, with a search for lower electronic states (84 atoms): 81 s on 16 vCPUs (Intel Xeon).", "RPBE single point on a slab, with a search for lower electronic states (84 atoms): 168 s on 16 vCPUs (Intel Xeon)."]}